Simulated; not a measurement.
{"fragment": "Al(EtCp)(CH3)", "formula": "AlC8H12", "abbreviations": {"EtCp": "ethylcyclopentadienyl, C7H9"}, "face": "NiAl(100)", "about": "Part of a network of reactions for the thermal atomic layer deposition of NiAl on itself. The slab was cut from the crystal at rev-vdW-DF2's lattice (a = 2.881 Å), and is 8.6 Å thick, with its lowest 57% of atoms held and Al outermost. In rev-vdW-DF2 its surface energy is 26% above that of the lowest face that was tried, (110), at chemical potentials midway between those of the film's equilibria with its two neighbouring solids. In rev-vdW-DF2's tests of this slab with Cl, CO and an adatom, a finer k-mesh than the energies' moved an energy of adsorption by up to 0.02 eV (1.4%), a wider cell (where the site was the same) by 0.007 eV (0.4%), and more held layers by 0.03 eV (1.9%), where the percentages are of those energies' mean size.", "method": "Plane-wave PAW DFT. rev-vdW-DF2 made the structures and vibrations, from starts that learned potentials proposed, and r²SCAN+rVV10, optB88-vdW and RPBE are single points on those structures. optB88-vdW is close kin to rev-vdW-DF2, so their agreement shows little, and RPBE has no dispersion, so it binds large fragments too weakly. A star marks what is adsorbed. Each fragment is alone in its cell on a clean face, where a film that grows is crowded and rough. Energies are electronic, with no zero-point energy unless they say so. The slab is Al48Ni36, with its lowest 48 atoms held, in a cell of 1.00 nm² by 27.5 Å, with a dipole correction. Its k-mesh is 2×2 shifted for structures and 3×3 shifted for energies, which are extrapolated from a Gaussian smearing of 0.2 eV. Each energy had a search for lower electronic states. rev-vdW-DF2's also tested for a magnet, and the other methods have spin only where it found one. Free molecules and solids were relaxed in rev-vdW-DF2 too, in cells and meshes of their own, and each method has one cutoff for them and the slab. Atoms count as bonded within 1.22 times the sum of their covalent radii plus 0.1 Å, and hollows of different stacking aren't told apart. Wavenumbers are with the slab held still, so by the reduced mass the stretch of a bond to one of its atoms is too low, by up to about half where that atom is much the lighter.", "search": "The learned potential PET-MAD relaxed 112 starts, which were made by docking it at random sites. It then tried 96 changes to the lowest. Another learned potential relaxed 144 more starts. DFT relaxed 3 of the proposed structures. Its state came from none of those searches' starts, but from a second search or a saddle's descent.", "known_errors": ["Against 9 binding energies of H, O and small molecules on Ru, Rh and Ir, derived from measurements, the mean absolute error was 0.33 eV (29% of the mean size) in rev-vdW-DF2, 0.49 (43%) in r²SCAN+rVV10, 0.33 (29%) in optB88-vdW and 0.29 (25%) in RPBE. In rev-vdW-DF2, all of them were too strong. RPBE's error is mostly that of NH₃ and two alkanes, which it binds too weakly or not at all. In rev-vdW-DF2, 7 differences between them of over 0.2 eV (0.61 on average) were 25% off, and 100% had the right sign. So rev-vdW-DF2 missed our pass mark (0.2 eV and 25%, with differences under 50% off and 85% right in sign). Trends between faces are barely tested. No measured case had a halogen, a precursor or a large ligand, or was on Mo or a compound.", "In all 26 whole reactions that were checked against tabulated enthalpies (of metal halides, carbonyls and RuO₄), all four methods put the way from the gaseous precursor to the film too far uphill, by a mean 1.6 to 1.9 eV a molecule (47% to 57% of the mean size). Their spread doesn't show this error, and how it's shared among the steps is unknown.", "A random 75 early fragments were searched again, about three times as hard and from another seed. In rev-vdW-DF2 that found a state over 0.1 eV lower (3% of a mean formation energy) in 6 of them, by at most 0.8 eV. The larger ones among them had had about 50 to 65 starts on PET-MAD, where later ones have 112."], "first_starts_that_became_something_else_on_PET-MAD": {"Al(EtCp)* + CH3*": 41, "Al(CH3)* + (EtCp)*": 1, "AlH(cyclo[C(CH2CH3)CHCH2CHCHCH])*": 1}, "formation_energy_eV": {"reaction": "Al(solid) + 8 CH4(g) → Al(EtCp)(CH3)* + 10 H2(g)", "rev-vdW-DF2": 5.34, "r²SCAN+rVV10": 6.37, "optB88-vdW": 5.06, "RPBE": 7.89, "range": "2.83 eV, 46% of their mean size (1.31 eV without RPBE)", "signs": "agree"}, "in_rev-vdW-DF2": {"bonded": "Al to 2 Al; C to 1 Al (×4)", "bonds_to_the_slab_Å": {"Al1–Al(s)": [2.77, 2.77], "C13–Al(s)": [2.07], "C14–Al(s)": [2.04], "C16–Al(s)": [2.02], "C20–Al(s)": [2.03]}, "own_bonds_Å": {"Al1–C2": 1.98, "C6–C10": 1.52, "C10–C13": 1.54, "C13–C14": 1.57, "C14–C16": 1.56, "Al1–C18": 2.02, "C16–C18": 1.53, "C13–C20": 1.57, "C18–C20": 1.54}, "bader_charge_e": -2.29, "bader_charges_e": {"Al1": 1.58, "C2": -0.71, "C6": 0.01, "C10": 0.06, "C13": -0.56, "C14": -0.62, "C16": -0.6, "C18": -0.62, "C20": -0.61}, "work_function_eV": {"clean": 4.22, "with_it": 4.41}, "largest_move_of_a_slab_atom_Å": 0.14, "poses_and_their_eV_above_it_on_the_structures_mesh": [["Al to 2 Al; C to 1 Al (×4)", 0.0], ["Al to 2 Al; C to 1 Al (×4)", 0.08]], "structure_Å": "Al1 0.00 0.00 2.35; C2 1.06 -0.60 3.90; H3 0.45 -1.21 4.59; H4 1.42 0.28 4.47; H5 1.94 -1.19 3.61; C6 -2.80 5.19 3.35; H7 -1.70 5.09 3.34; H8 -3.08 5.68 4.29; H9 -3.08 5.88 2.53; C10 -3.50 3.84 3.19; H11 -4.59 4.00 3.19; H12 -3.28 3.22 4.09; C13 -3.12 3.02 1.95; C14 -3.97 1.71 1.88; H15 -4.67 1.68 2.74; C16 -2.95 0.53 1.96; H17 -3.37 -0.34 2.50; C18 -1.68 1.10 2.60; H19 -1.82 1.19 3.70; C20 -1.64 2.51 1.97; H21 -0.97 3.21 2.51; Al(s) 1.40 0.78 0.08; Al(s) -0.18 -1.59 0.09; Al(s) -3.39 3.98 0.13; Al(s) -4.99 1.60 0.11; Al(s) -2.60 0.00 0.04; Al(s) -1.00 2.40 0.05"}, "doubts": ["Some of these results are doubtful; see the notes after them."], "notes_on_the_results": {"doubts": ["It has a ring that lies on the slab, and holds its Al by only one carbon, so it's well on the way to splitting.", "In DFT 1 of its 3 starts didn't stay whole, and the lowest of those became Al(CH3)* + (EtCp)*, so this minimum may be a high and short-lived one, whose energy is no guide to how strongly the face binds it."]}, "run_times": ["a search for a fragment's poses with the learned potential PET-MAD (105 atoms): 753 s on 16 vCPUs (AMD EPYC).", "relaxations with a learned potential, and not DFT (105 atoms): 36 s on one shared H100.", "rev-vdW-DF2 relaxation of a slab, 4 runs (84 to 105 atoms): 53 to 395 s each on 16 vCPUs (AMD EPYC, Intel Xeon).", "rev-vdW-DF2 single point on a slab, with a search for lower electronic states, 3 runs (84 to 105 atoms): 37 to 287 s each on 16 vCPUs (AMD EPYC, Intel Xeon).", "r²SCAN+rVV10 single point on a slab, with a search for lower electronic states, 2 runs (84 to 105 atoms): 130 to 205 s each on 16 vCPUs (AMD EPYC).", "optB88-vdW single point on a slab, with a search for lower electronic states, 2 runs (84 to 105 atoms): 68 to 73 s each on 16 vCPUs (Intel Xeon).", "RPBE single point on a slab, with a search for lower electronic states, 2 runs (84 to 105 atoms): 44 to 76 s each on 16 vCPUs (Intel Xeon).", "rev-vdW-DF2 force constants of an adsorbate by finite differences in the DFT code, 4 runs (105 atoms): 468 to 1,182 s each on 16 vCPUs (AMD EPYC, Intel Xeon)."]}